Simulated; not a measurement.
{"material": "amorphous Ge₁₅Te₄₆Se₃₉", "nominal_atomic_percent": {"Ge": 15.0, "Se": 39.0, "Te": 46.0}, "how_its_cells_were_made": "A learned potential (a NEP) cooled 6 melts of about 100 atoms (starting temperature 1200 K) at 0.7 K/ps, under 0.3 GPa, and another, PET-MAD, annealed them. VASP, in r²SCAN+rVV10 without spin, then relaxed each glass's atoms and volume at 0 K. The melts were cooled under a load, which was chosen to bring six trial glasses near their measured densities. So fast a quench leaves more disorder than a real glass has, and the composition may really crystallise or unmix.", "cell": "Number 1 of 6. One cell's values scatter about the glass's.", "atoms_in_the_cell": {"Ge": 15, "Se": 39, "Te": 46}, "structure": {"method": "A learned potential's quench, last relaxed in r²SCAN+rVV10 by our DFT code.", "cubic_cell_side_angstrom": 14.985, "positions_angstrom": {"Ge": [[0.74, 1.85, 8.47], [5.7, 4.32, 14.15], [13.95, 4.23, 13.89], [7.32, 1.86, 8.35], [14.88, 14.33, 2.95], [0.23, 4.48, 10.57], [6.13, 2.56, 5.58], [7.54, 1.94, 11.88], [1.23, 14.05, 6.37], [2.28, 4.83, 0.16], [2.68, 13.44, 0.76], [14.79, 3.11, 2.33], [7.51, 5.75, 11.21], [13.67, 11.86, 5.28], [3.42, 10.58, 14.76]], "Se": [[0.06, 8.44, 5.69], [0.72, 6.73, 11.11], [6.95, 2.3, 14.14], [14.06, 1.38, 3.82], [4.13, 8.27, 11.35], [12.54, 14.87, 10.95], [6.95, 6.25, 13.46], [7.64, 7.85, 6.48], [13.97, 13.56, 6.95], [13.34, 2.58, 0.5], [0.8, 10.67, 5.2], [2.15, 8.72, 14.17], [5.71, 9.91, 14.72], [2.77, 11.36, 1.92], [1.96, 3.76, 9.14], [12.13, 5.17, 12.71], [0.5, 14.44, 0.67], [6.16, 0.49, 6.79], [13.91, 4.92, 3.64], [4.15, 0.11, 1.57], [11.85, 10.6, 6.05], [6.49, 11.99, 2.38], [13.06, 12.8, 3.18], [1.8, 13.51, 4.14], [8.58, 7.73, 10.62], [3.96, 3.46, 5.41], [9.58, 14.05, 3.53], [7.45, 3.87, 7.07], [0.22, 5.97, 14.83], [8.2, 14.7, 12.11], [3.06, 12.62, 13.54], [9.51, 5.15, 0.39], [13.61, 2.58, 7.62], [2.11, 3.14, 1.88], [9.32, 1.23, 4.42], [1.88, 1.3, 6.48], [5.79, 2.09, 10.27], [5.34, 4.64, 1.48], [0.25, 2.94, 12.39]], "Te": [[9.38, 12.53, 0.09], [11.87, 7.82, 3.11], [9.45, 5.0, 4.46], [8.63, 9.92, 7.72], [9.86, 1.28, 8.71], [3.49, 14.45, 9.64], [3.89, 6.81, 0.76], [10.07, 13.86, 7.41], [11.51, 14.33, 14.85], [8.82, 9.17, 1.29], [0.78, 7.33, 8.59], [9.21, 3.75, 11.0], [0.83, 14.85, 10.22], [11.36, 1.2, 12.91], [6.34, 13.98, 0.86], [13.32, 8.6, 7.61], [4.69, 5.99, 5.23], [6.15, 10.94, 8.2], [14.1, 9.08, 13.07], [9.83, 6.95, 8.2], [4.97, 7.89, 8.99], [5.36, 5.25, 9.78], [2.36, 6.51, 3.88], [7.82, 12.57, 4.57], [13.4, 12.75, 12.1], [13.25, 10.65, 0.2], [12.86, 4.19, 9.47], [1.95, 10.17, 8.41], [10.23, 9.99, 3.61], [11.94, 9.04, 11.31], [3.4, 3.89, 12.99], [6.99, 7.57, 2.57], [0.61, 5.0, 5.54], [5.99, 9.09, 4.63], [11.47, 6.19, 5.91], [10.82, 4.01, 2.26], [12.9, 11.21, 9.83], [14.21, 9.03, 2.16], [7.32, 2.33, 3.27], [9.05, 10.78, 12.86], [2.36, 10.15, 11.1], [3.26, 12.73, 7.48], [9.74, 12.32, 9.71], [7.09, 13.26, 10.12], [6.36, 11.13, 12.47], [11.15, 6.84, 14.42]]}}, "density": {"method": "The volume that VASP's r²SCAN+rVV10 gave after the learned potential's quench.", "known_error": "It was about 4% under the measured density in 32 chalcogenide glasses and films.", "g_per_cm3": 4.95}, "thermal_conductivity": {"method": "Calculated by the harmonic theory of Allen and Feldman, in r²SCAN+rVV10 without spin, by our plane-wave PAW DFT code. That relaxed the cell's atoms again at its volume, to 0.003 eV/Å, and found its force constants by perturbation theory, at 300 eV and Γ. They were interpolated to 4×4×4 wavevectors. The long-ranged forces of the Born charges are left out in this cell, where the filled and empty levels at that k-point, which may be a defect's, lie within 0.5 eV, and the levels there are smeared by 0.05 eV. A mode's diffusivity sums its couplings to the others by the heat flux, and we gave that sum's delta function a Gaussian's standard deviation of 0.31 meV, which is four spacings of the lower half of the modes. The modes have Bose–Einstein statistics, and the structure is frozen at every temperature. Anharmonicity, the long free paths of sound waves, any electrons' heat and a film's interfaces are left out.", "known_error": "It usually reads low, and it failed its check on changes. For about 35 chalcogenide glasses and films at room temperature, it gave a median of about 0.75 of the measured value, and 0.6 to 1.15 for eight in ten. Most bulk selenides read about 0.7, as did Ge₂Sb₂Te₅, the best-measured film, while one laboratory's films and two Te-rich glasses mostly read high. It followed the changes among bulk Ge–Ga–Se glasses, but among like tellurides it did worse than assuming none. Other temperatures are unchecked, and many such glasses soften or crystallise below 600 K.", "at_300_k_w_per_m_k": 0.119, "along_x_y_and_z_at_300_k_w_per_m_k": [0.104, 0.132, 0.122], "by_temperature_w_per_m_k": {"100 K": 0.113, "150 K": 0.117, "200 K": 0.118, "250 K": 0.119, "300 K": 0.119, "400 K": 0.12, "500 K": 0.12, "600 K": 0.12}}, "run_times": ["r²SCAN+rVV10 relaxation, perturbation theory and Allen–Feldman sums in our DFT code (100 atoms): 5,157 s on 16 vCPUs (AMD EPYC)."]}